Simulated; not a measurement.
{"material": "amorphous Sr₀.₈B₀.₂O₁.₁ on GaN", "family": "amorphous insulators on GaN and silicon carbide", "design": {"channel": "GaN", "host": "Sr", "guest": "B", "share": 0.2, "nitrogen": 0}, "what": "one periodic stack of amorphous Sr₀.₈B₀.₂O₁.₁ and GaN(0001), with two interfaces", "formula": "Ga120Sr40B10H18N120O64", "method": "Quenched from the melt with the learned potential PET-MAD, and partly relaxed in r²SCAN with the channel's inner planes held. The barriers use this stack's line-up, HSE06 edges for the channel, and dielectric-dependent PBE0 edges for the vibrating glass. The channel is two mirrored halves, whose backs are capped with hydrogen and face each other across a gap.", "check_against_measurements": {"summary": "Barriers for holes were compared with 18 photoemission values from three groups, mostly of simple oxides on GaN. A change of insulator within one group's values was 0.63 eV off, against 1.03 eV for predicting no change, but among the metal oxides alone it was hardly better than predicting no change. Barriers for electrons failed the same check (1.6 eV off, no better than no change), and oxynitrides, the interface's own dipole and the other properties are unchecked.", "properties": {"barrier for holes": {"bar": "missed, with an error in a change of 0.63 eV, where 0.5 was allowed and predicting no change gives 1.03", "least_change_taken_as_resolved": "0.65 eV"}}, "failed": {"barrier for electrons": "an error in a change of 1.63 eV, against a bar of 0.50 and 1.60 for predicting no change"}}, "known_limit": "Against 12 measured cases on GaN and SiC, ten of this method's conduction edges were within about 0.8 eV, as often high as low. MgO's was about 3 eV too low, and that of an oxide of Al and Ti 1.5 eV too high. So a change in the barrier for electrons between insulators was no better than predicting none.", "caveats": ["By our own rule, a cell is partly crystallised if its cations' strongest Bragg peak is over half a perfect crystal's. Glassy ones have 0.15 to 0.4 of it, and some lie between.", "The hybrid's gaps of these glasses can miss those of real films by about 2 eV either way. Silica's is 9.9 eV against a measured 8.9 (Afanas'ev and Stesmans, 2000), and MgO's barriers on GaN are 2.3 eV for holes and 0.1 for electrons, against a measured 1.2 and 2.8 (Supardan and colleagues, 2019)."], "quench_ps": 13.8, "partly_crystallised": false, "strongest_bragg_peak_of_the_cations": 0.182, "barriers_ev": {"electrons": 1.052, "holes": 0.911}, "r2scan_gap_at_one_k_point_ev": 1.779, "largest_force_left_ev_angstrom": 0.103, "structure_from_learned_potential": {"lattice_angstrom": [[9.567, 5.524, 0.0], [-9.567, 5.524, 0.0], [0.0, 0.0, 50.065]], "sites_fractional": [["Ga", 0.0114, 0.5051, 0.5636], ["Ga", 0.1655, 0.848, 0.5609], ["Ga", 0.0006, 0.008, 0.5623], ["Ga", 0.1865, 0.3304, 0.5581], ["Ga", 0.3445, 0.6659, 0.5626], ["Ga", 0.3339, 0.1817, 0.5547], ["Ga", 0.4813, 0.4808, 0.5568], ["Ga", 0.6672, 0.8314, 0.5641], ["Ga", 0.4945, 0.9966, 0.5629], ["Ga", 0.6637, 0.3349, 0.5628], ["Ga", 0.8313, 0.661, 0.5629], ["Ga", 0.8341, 0.1658, 0.5549], ["N", 0.1746, 0.6768, 0.5501], ["N", 0.3368, 0.0103, 0.5475], ["N", 0.1603, 0.1595, 0.5441], ["N", 0.3306, 0.5035, 0.5446], ["N", 0.5048, 0.8366, 0.5487], ["N", 0.5083, 0.3341, 0.5441], ["N", 0.6579, 0.6568, 0.55], ["N", 0.8303, 0.9971, 0.5477], ["N", 0.666, 0.1669, 0.5493], ["N", 0.8388, 0.4965, 0.5494], ["N", 0.9914, 0.8344, 0.5485], ["N", 0.0094, 0.3325, 0.5501], ["Ga", 0.1685, 0.6684, 0.5102], ["Ga", 0.3338, 0.0001, 0.5085], ["Ga", 0.1646, 0.1649, 0.5065], ["Ga", 0.3333, 0.5017, 0.5069], ["Ga", 0.501, 0.8335, 0.5098], ["Ga", 0.5021, 0.334, 0.5065], ["Ga", 0.6665, 0.6663, 0.5098], ["Ga", 0.8328, 0.9974, 0.5085], ["Ga", 0.6641, 0.1666, 0.509], ["Ga", 0.8341, 0.4998, 0.51], ["Ga", 0.9986, 0.8334, 0.5095], ["Ga", 0.0026, 0.3354, 0.5087], ["N", 0.0, 0.5, 0.4958], ["N", 0.1667, 0.8333, 0.4958], ["N", 0.0, 0.0, 0.4958], ["N", 0.1667, 0.3333, 0.4958], ["N", 0.3333, 0.6667, 0.4958], ["N", 0.3333, 0.1667, 0.4958], ["N", 0.5, 0.5, 0.4958], ["N", 0.6667, 0.8333, 0.4958], ["N", 0.5, 0.0, 0.4958], ["N", 0.6667, 0.3333, 0.4958], ["N", 0.8333, 0.6667, 0.4958], ["N", 0.8333, 0.1667, 0.4958], ["Ga", 0.0, 0.5, 0.4567], ["Ga", 0.1667, 0.8333, 0.4567], ["Ga", 0.0, 0.0, 0.4567], ["Ga", 0.1667, 0.3333, 0.4567], ["Ga", 0.3333, 0.6667, 0.4567], ["Ga", 0.3333, 0.1667, 0.4567], ["Ga", 0.5, 0.5, 0.4567], ["Ga", 0.6667, 0.8333, 0.4567], ["Ga", 0.5, 0.0, 0.4567], ["Ga", 0.6667, 0.3333, 0.4567], ["Ga", 0.8333, 0.6667, 0.4567], ["Ga", 0.8333, 0.1667, 0.4567], ["N", 0.1667, 0.6667, 0.4439], ["N", 0.3333, 1.0, 0.4439], ["N", 0.1667, 0.1667, 0.4439], ["N", 0.3333, 0.5, 0.4439], ["N", 0.5, 0.8333, 0.4439], ["N", 0.5, 0.3333, 0.4439], ["N", 0.6667, 0.6667, 0.4439], ["N", 0.8333, 1.0, 0.4439], ["N", 0.6667, 0.1667, 0.4439], ["N", 0.8333, 0.5, 0.4439], ["N", 0.0, 0.8333, 0.4439], ["N", 1.0, 0.3333, 0.4439], ["Ga", 0.1667, 0.6667, 0.4048], ["Ga", 0.3333, 1.0, 0.4048], ["Ga", 0.1667, 0.1667, 0.4048], ["Ga", 0.3333, 0.5, 0.4048], ["Ga", 0.5, 0.8333, 0.4048], ["Ga", 0.5, 0.3333, 0.4048], ["Ga", 0.6667, 0.6667, 0.4048], ["Ga", 0.8333, 1.0, 0.4048], ["Ga", 0.6667, 0.1667, 0.4048], ["Ga", 0.8333, 0.5, 0.4048], ["Ga", 0.0, 0.8333, 0.4048], ["Ga", 1.0, 0.3333, 0.4048], ["N", 0.0, 0.5, 0.392], ["N", 0.1667, 0.8333, 0.392], ["N", 0.0, 0.0, 0.392], ["N", 0.1667, 0.3333, 0.392], ["N", 0.3333, 0.6667, 0.392], ["N", 0.3333, 0.1667, 0.392], ["N", 0.5, 0.5, 0.392], ["N", 0.6667, 0.8333, 0.392], ["N", 0.5, 0.0, 0.392], ["N", 0.6667, 0.3333, 0.392], ["N", 0.8333, 0.6667, 0.392], ["N", 0.8333, 0.1667, 0.392], ["Ga", 0.0, 0.5, 0.3529], ["Ga", 0.1667, 0.8333, 0.3529], ["Ga", 0.0, 0.0, 0.3529], ["Ga", 0.1667, 0.3333, 0.3529], ["Ga", 0.3333, 0.6667, 0.3529], ["Ga", 0.3333, 0.1667, 0.3529], ["Ga", 0.5, 0.5, 0.3529], ["Ga", 0.6667, 0.8333, 0.3529], ["Ga", 0.5, 0.0, 0.3529], ["Ga", 0.6667, 0.3333, 0.3529], ["Ga", 0.8333, 0.6667, 0.3529], ["Ga", 0.8333, 0.1667, 0.3529], ["N", 0.1667, 0.6667, 0.3401], ["N", 0.3333, 1.0, 0.3401], ["N", 0.1667, 0.1667, 0.3401], ["N", 0.3333, 0.5, 0.3401], ["N", 0.5, 0.8333, 0.3401], ["N", 0.5, 0.3333, 0.3401], ["N", 0.6667, 0.6667, 0.3401], ["N", 0.8333, 1.0, 0.3401], ["N", 0.6667, 0.1667, 0.3401], ["N", 0.8333, 0.5, 0.3401], ["N", 0.0, 0.8333, 0.3401], ["N", 1.0, 0.3333, 0.3401], ["H", 0.3333, 1.0, 0.3198], ["H", 0.1667, 0.1667, 0.3198], ["H", 0.3333, 0.5, 0.3198], ["H", 0.5, 0.8333, 0.3198], ["H", 0.6667, 0.6667, 0.3198], ["H", 0.6667, 0.1667, 0.3198], ["H", 0.8333, 0.5, 0.3198], ["H", 0.0, 0.8333, 0.3198], ["H", 1.0, 0.3333, 0.3198], ["Ga", 0.003, 0.5003, 0.0075], ["Ga", 0.1698, 0.8355, 0.0017], ["Ga", 0.9984, 0.998, 0.0011], ["Ga", 0.1678, 0.3417, 0.9971], ["Ga", 0.3433, 0.6725, 0.9961], ["Ga", 0.3352, 0.168, 0.0071], ["Ga", 0.4957, 0.4909, 0.9985], ["Ga", 0.6687, 0.8245, 0.9978], ["Ga", 0.5013, 0.004, 0.9972], ["Ga", 0.6735, 0.3345, 0.9975], ["Ga", 0.8397, 0.6694, 0.002], ["Ga", 0.8319, 0.162, 0.9965], ["N", 0.1723, 0.6689, 0.0122], ["N", 0.3348, 0.9999, 0.0135], ["N", 0.1668, 0.1706, 0.0115], ["N", 0.3345, 0.5029, 0.0118], ["N", 0.5052, 0.8378, 0.0114], ["N", 0.5054, 0.3306, 0.0135], ["N", 0.6661, 0.6572, 0.0126], ["N", 0.8331, 0.9977, 0.0122], ["N", 0.6695, 0.1673, 0.0116], ["N", 0.8365, 0.5017, 0.0137], ["N", 0.0041, 0.8359, 0.0149], ["N", 0.9976, 0.3298, 0.0127], ["Ga", 0.17, 0.6684, 0.0523], ["Ga", 0.3349, 0.999, 0.0527], ["Ga", 0.165, 0.1675, 0.0521], ["Ga", 0.3337, 0.5011, 0.0507], ["Ga", 0.5012, 0.8342, 0.0504], ["Ga", 0.5032, 0.3356, 0.0524], ["Ga", 0.6659, 0.6659, 0.0515], ["Ga", 0.8318, 0.9994, 0.0511], ["Ga", 0.6672, 0.1665, 0.0505], ["Ga", 0.8316, 0.4997, 0.0528], ["Ga", 0.0002, 0.8337, 0.0529], ["Ga", 0.999, 0.3298, 0.052], ["N", 0.0, 0.5, 0.0647], ["N", 0.1667, 0.8333, 0.0647], ["N", 0.0, 0.0, 0.0647], ["N", 0.1667, 0.3333, 0.0647], ["N", 0.3333, 0.6667, 0.0647], ["N", 0.3333, 0.1667, 0.0647], ["N", 0.5, 0.5, 0.0647], ["N", 0.6667, 0.8333, 0.0647], ["N", 0.5, 0.0, 0.0647], ["N", 0.6667, 0.3333, 0.0647], ["N", 0.8333, 0.6667, 0.0647], ["N", 0.8333, 0.1667, 0.0647], ["Ga", 0.0, 0.5, 0.1038], ["Ga", 0.1667, 0.8333, 0.1038], ["Ga", 0.0, 0.0, 0.1038], ["Ga", 0.1667, 0.3333, 0.1038], ["Ga", 0.3333, 0.6667, 0.1038], ["Ga", 0.3333, 0.1667, 0.1038], ["Ga", 0.5, 0.5, 0.1038], ["Ga", 0.6667, 0.8333, 0.1038], ["Ga", 0.5, 0.0, 0.1038], ["Ga", 0.6667, 0.3333, 0.1038], ["Ga", 0.8333, 0.6667, 0.1038], ["Ga", 0.8333, 0.1667, 0.1038], ["N", 0.1667, 0.6667, 0.1165], ["N", 0.3333, 1.0, 0.1165], ["N", 0.1667, 0.1667, 0.1165], ["N", 0.3333, 0.5, 0.1165], ["N", 0.5, 0.8333, 0.1165], ["N", 0.5, 0.3333, 0.1165], ["N", 0.6667, 0.6667, 0.1165], ["N", 0.8333, 1.0, 0.1165], ["N", 0.6667, 0.1667, 0.1165], ["N", 0.8333, 0.5, 0.1165], ["N", 0.0, 0.8333, 0.1165], ["N", 1.0, 0.3333, 0.1165], ["Ga", 0.1667, 0.6667, 0.1556], ["Ga", 0.3333, 1.0, 0.1556], ["Ga", 0.1667, 0.1667, 0.1556], ["Ga", 0.3333, 0.5, 0.1556], ["Ga", 0.5, 0.8333, 0.1556], ["Ga", 0.5, 0.3333, 0.1556], ["Ga", 0.6667, 0.6667, 0.1556], ["Ga", 0.8333, 1.0, 0.1556], ["Ga", 0.6667, 0.1667, 0.1556], ["Ga", 0.8333, 0.5, 0.1556], ["Ga", 0.0, 0.8333, 0.1556], ["Ga", 1.0, 0.3333, 0.1556], ["N", 0.0, 0.5, 0.1684], ["N", 0.1667, 0.8333, 0.1684], ["N", 0.0, 0.0, 0.1684], ["N", 0.1667, 0.3333, 0.1684], ["N", 0.3333, 0.6667, 0.1684], ["N", 0.3333, 0.1667, 0.1684], ["N", 0.5, 0.5, 0.1684], ["N", 0.6667, 0.8333, 0.1684], ["N", 0.5, 0.0, 0.1684], ["N", 0.6667, 0.3333, 0.1684], ["N", 0.8333, 0.6667, 0.1684], ["N", 0.8333, 0.1667, 0.1684], ["Ga", 0.0, 0.5, 0.2075], ["Ga", 0.1667, 0.8333, 0.2075], ["Ga", 0.0, 0.0, 0.2075], ["Ga", 0.1667, 0.3333, 0.2075], ["Ga", 0.3333, 0.6667, 0.2075], ["Ga", 0.3333, 0.1667, 0.2075], ["Ga", 0.5, 0.5, 0.2075], ["Ga", 0.6667, 0.8333, 0.2075], ["Ga", 0.5, 0.0, 0.2075], ["Ga", 0.6667, 0.3333, 0.2075], ["Ga", 0.8333, 0.6667, 0.2075], ["Ga", 0.8333, 0.1667, 0.2075], ["N", 0.1667, 0.6667, 0.2203], ["N", 0.3333, 1.0, 0.2203], ["N", 0.1667, 0.1667, 0.2203], ["N", 0.3333, 0.5, 0.2203], ["N", 0.5, 0.8333, 0.2203], ["N", 0.5, 0.3333, 0.2203], ["N", 0.6667, 0.6667, 0.2203], ["N", 0.8333, 1.0, 0.2203], ["N", 0.6667, 0.1667, 0.2203], ["N", 0.8333, 0.5, 0.2203], ["N", 0.0, 0.8333, 0.2203], ["N", 1.0, 0.3333, 0.2203], ["H", 0.3333, 1.0, 0.2407], ["H", 0.1667, 0.1667, 0.2407], ["H", 0.3333, 0.5, 0.2407], ["H", 0.5, 0.8333, 0.2407], ["H", 0.6667, 0.6667, 0.2407], ["H", 0.6667, 0.1667, 0.2407], ["H", 0.8333, 0.5, 0.2407], ["H", 0.0, 0.8333, 0.2407], ["H", 1.0, 0.3333, 0.2407], ["Sr", 0.6807, 0.5861, 0.9423], ["Sr", 0.882, 0.0057, 0.7307], ["O", 0.0389, 0.4986, 0.5997], ["O", 0.0272, 0.0766, 0.5964], ["Sr", 0.3393, 0.5015, 0.9343], ["O", 0.6136, 0.3306, 0.5976], ["O", 0.6225, 0.8538, 0.7057], ["O", 0.9577, 0.4001, 0.7456], ["Sr", 0.6875, 0.7909, 0.8778], ["Sr", 0.6871, 0.5279, 0.7549], ["Sr", 0.7469, 0.2093, 0.8061], ["O", 0.9475, 0.2315, 0.8976], ["Sr", 0.6913, 0.208, 0.873], ["B", 0.9093, 0.8167, 0.7669], ["Sr", 0.3191, 0.2375, 0.7243], ["O", 0.5796, 0.2793, 0.8375], ["O", 0.1043, 0.7601, 0.6543], ["O", 0.8967, 0.1833, 0.7668], ["Sr", 0.383, 0.1442, 0.6134], ["O", 0.5854, 0.0129, 0.6789], ["O", 0.2544, 0.438, 0.7047], ["O", 0.6724, 0.7898, 0.9628], ["O", 0.3416, 0.0331, 0.7248], ["O", 0.0555, 0.6014, 0.7724], ["Sr", 0.3157, 0.9471, 0.6798], ["Sr", 0.5178, 0.6037, 0.6915], ["O", 0.8566, 0.0746, 0.8229], ["O", 0.478, 0.0197, 0.9616], ["Sr", 0.9449, 0.8858, 0.8295], ["O", 0.9286, 0.4509, 0.8446], ["Sr", 0.4598, 0.6795, 0.8082], ["O", 0.1791, 0.1212, 0.831], ["Sr", 0.3852, 0.1548, 0.8085], ["Sr", 0.9304, 0.6085, 0.8806], ["O", 0.3999, 0.0103, 0.8973], ["O", 0.3263, 0.2737, 0.7726], ["O", 0.6999, 0.8386, 0.6], ["O", 0.9417, 0.0115, 0.8893], ["O", 0.5463, 0.6051, 0.9055], ["Sr", 0.8962, 0.3706, 0.9358], ["O", 0.2991, 0.2599, 0.9084], ["Sr", 0.5448, 0.0143, 0.7343], ["B", 0.5504, 0.8777, 0.6853], ["B", 0.8787, 0.2519, 0.7462], ["O", 0.0019, 0.9585, 0.7702], ["O", 0.8572, 0.7254, 0.7878], ["O", 0.8611, 0.4419, 0.6738], ["Sr", 0.6026, 0.3518, 0.6764], ["O", 0.9027, 0.7061, 0.9655], ["O", 0.347, 0.6923, 0.9604], ["Sr", 0.5878, 0.5962, 0.6143], ["Sr", 0.8482, 0.2239, 0.6777], ["O", 0.8773, 0.7692, 0.74], ["O", 0.437, 0.7675, 0.6721], ["Sr", 0.6357, 0.9792, 0.6262], ["O", 0.826, 0.647, 0.5992], ["O", 0.8267, 0.2062, 0.6302], ["Sr", 0.2695, 0.804, 0.931], ["Sr", 0.4858, 0.2132, 0.9347], ["Sr", 0.1103, 0.6576, 0.8199], ["B", 0.7228, 0.9725, 0.8301], ["Sr", 0.1664, 0.8439, 0.7507], ["O", 0.6582, 0.5803, 0.6586], ["O", 0.5157, 0.4886, 0.7905], ["O", 0.3741, 0.6384, 0.5974], ["O", 0.7001, 0.3834, 0.9042], ["O", 0.2962, 0.643, 0.8422], ["O", 0.0777, 0.1924, 0.7051], ["Sr", 0.0654, 0.1552, 0.9342], ["Sr", 0.1939, 0.0622, 0.8771], ["O", 0.1508, 0.7003, 0.7135], ["O", 0.1406, 0.3487, 0.9619], ["O", 0.7925, 0.1801, 0.7257], ["O", 0.5502, 0.4344, 0.7165], ["O", 0.4005, 0.8132, 0.7683], ["Sr", 0.633, 0.9514, 0.9407], ["Sr", 0.056, 0.2877, 0.6178], ["O", 0.3112, 0.897, 0.803], ["O", 0.8119, 0.4238, 0.7778], ["O", 0.756, 0.6383, 0.858], ["O", 0.1474, 0.8548, 0.9647], ["B", 0.8739, 0.0878, 0.8929], ["O", 0.1044, 0.3374, 0.6669], ["Sr", 0.9292, 0.6632, 0.6897], ["O", 0.1687, 0.8931, 0.5961], ["B", 0.1458, 0.3197, 0.6921], ["O", 0.1007, 0.5706, 0.9081], ["O", 0.8339, 0.1507, 0.9603], ["O", 0.0051, 0.9585, 0.9643], ["B", 0.0155, 0.8394, 0.9639], ["O", 0.3351, 0.3302, 0.5825], ["Sr", 0.0837, 0.1935, 0.796], ["Sr", 0.168, 0.5866, 0.6755], ["Sr", 0.5323, 0.4199, 0.8788], ["Sr", 0.223, 0.5677, 0.7449], ["B", 0.4157, 0.9217, 0.7851], ["O", 0.5266, 0.056, 0.7815], ["O", 0.1054, 0.8169, 0.8545], ["O", 0.4656, 0.9811, 0.599], ["O", 0.2894, 0.4635, 0.7823], ["B", 0.9403, 0.4785, 0.7663], ["Sr", 0.2354, 0.7391, 0.6143], ["Sr", 0.1187, 0.4447, 0.8709], ["Sr", 0.9731, 0.8602, 0.6206], ["B", 0.3784, 0.4093, 0.7816], ["O", 0.6879, 0.834, 0.8292], ["Sr", 0.733, 0.5079, 0.8203], ["Sr", 0.3659, 0.8825, 0.8562], ["O", 0.7042, 0.37, 0.9624], ["Sr", 0.8296, 0.4447, 0.6232], ["O", 0.6233, 0.0076, 0.8376], ["O", 0.3917, 0.1649, 0.6591], ["O", 0.7298, 0.0203, 0.895], ["O", 0.4681, 0.4372, 0.9639]]}, "structure_after_r2scan": {"lattice_angstrom": [[9.567, 5.524, 0.0], [-9.567, 5.524, 0.0], [0.0, 0.0, 50.065]], "sites_fractional": [["Ga", 0.0117, 0.5044, 0.5641], ["Ga", 0.1646, 0.8449, 0.5615], ["Ga", 0.0019, 0.0101, 0.5621], ["Ga", 0.1876, 0.3314, 0.5592], ["Ga", 0.3444, 0.6668, 0.5622], ["Ga", 0.3345, 0.1799, 0.5536], ["Ga", 0.4804, 0.4808, 0.5569], ["Ga", 0.668, 0.8325, 0.5636], ["Ga", 0.494, 0.9962, 0.5626], ["Ga", 0.6616, 0.3332, 0.5625], ["Ga", 0.8288, 0.6594, 0.5628], ["Ga", 0.8345, 0.1662, 0.5551], ["N", 0.174, 0.6755, 0.5501], ["N", 0.3349, 0.008, 0.5475], ["N", 0.162, 0.1618, 0.5442], ["N", 0.3303, 0.5037, 0.5446], ["N", 0.5052, 0.8371, 0.5484], ["N", 0.5073, 0.3344, 0.5439], ["N", 0.6572, 0.6571, 0.5498], ["N", 0.8314, 0.9981, 0.5476], ["N", 0.6657, 0.1663, 0.5492], ["N", 0.8383, 0.4957, 0.5495], ["N", 0.9916, 0.8343, 0.5489], ["N", 0.0098, 0.3329, 0.5502], ["Ga", 0.1684, 0.6682, 0.5103], ["Ga", 0.3335, 0.9994, 0.5085], ["Ga", 0.1645, 0.1654, 0.5066], ["Ga", 0.333, 0.5016, 0.507], ["Ga", 0.501, 0.8336, 0.5096], ["Ga", 0.5024, 0.3345, 0.5063], ["Ga", 0.6661, 0.6661, 0.5098], ["Ga", 0.8328, 0.9976, 0.5085], ["Ga", 0.6642, 0.1665, 0.509], ["Ga", 0.8343, 0.4997, 0.5101], ["Ga", 0.9985, 0.8334, 0.5098], ["Ga", 0.0031, 0.3356, 0.509], ["N", 0.0, 0.5, 0.4958], ["N", 0.1667, 0.8333, 0.4958], ["N", 0.0, 0.0, 0.4958], ["N", 0.1667, 0.3333, 0.4958], ["N", 0.3333, 0.6667, 0.4958], ["N", 0.3333, 0.1667, 0.4958], ["N", 0.5, 0.5, 0.4958], ["N", 0.6667, 0.8333, 0.4958], ["N", 0.5, 0.0, 0.4958], ["N", 0.6667, 0.3333, 0.4958], ["N", 0.8333, 0.6667, 0.4958], ["N", 0.8333, 0.1667, 0.4958], ["Ga", 0.0, 0.5, 0.4567], ["Ga", 0.1667, 0.8333, 0.4567], ["Ga", 0.0, 0.0, 0.4567], ["Ga", 0.1667, 0.3333, 0.4567], ["Ga", 0.3333, 0.6667, 0.4567], ["Ga", 0.3333, 0.1667, 0.4567], ["Ga", 0.5, 0.5, 0.4567], ["Ga", 0.6667, 0.8333, 0.4567], ["Ga", 0.5, 0.0, 0.4567], ["Ga", 0.6667, 0.3333, 0.4567], ["Ga", 0.8333, 0.6667, 0.4567], ["Ga", 0.8333, 0.1667, 0.4567], ["N", 0.1667, 0.6667, 0.4439], ["N", 0.3333, 1.0, 0.4439], ["N", 0.1667, 0.1667, 0.4439], ["N", 0.3333, 0.5, 0.4439], ["N", 0.5, 0.8333, 0.4439], ["N", 0.5, 0.3333, 0.4439], ["N", 0.6667, 0.6667, 0.4439], ["N", 0.8333, 1.0, 0.4439], ["N", 0.6667, 0.1667, 0.4439], ["N", 0.8333, 0.5, 0.4439], ["N", 0.0, 0.8333, 0.4439], ["N", 1.0, 0.3333, 0.4439], ["Ga", 0.1667, 0.6667, 0.4048], ["Ga", 0.3333, 1.0, 0.4048], ["Ga", 0.1667, 0.1667, 0.4048], ["Ga", 0.3333, 0.5, 0.4048], ["Ga", 0.5, 0.8333, 0.4048], ["Ga", 0.5, 0.3333, 0.4048], ["Ga", 0.6667, 0.6667, 0.4048], ["Ga", 0.8333, 1.0, 0.4048], ["Ga", 0.6667, 0.1667, 0.4048], ["Ga", 0.8333, 0.5, 0.4048], ["Ga", 0.0, 0.8333, 0.4048], ["Ga", 1.0, 0.3333, 0.4048], ["N", 0.0, 0.5, 0.392], ["N", 0.1667, 0.8333, 0.392], ["N", 0.0, 0.0, 0.392], ["N", 0.1667, 0.3333, 0.392], ["N", 0.3333, 0.6667, 0.392], ["N", 0.3333, 0.1667, 0.392], ["N", 0.5, 0.5, 0.392], ["N", 0.6667, 0.8333, 0.392], ["N", 0.5, 0.0, 0.392], ["N", 0.6667, 0.3333, 0.392], ["N", 0.8333, 0.6667, 0.392], ["N", 0.8333, 0.1667, 0.392], ["Ga", 0.0, 0.5, 0.3529], ["Ga", 0.1667, 0.8333, 0.3529], ["Ga", 0.0, 0.0, 0.3529], ["Ga", 0.1667, 0.3333, 0.3529], ["Ga", 0.3333, 0.6667, 0.3529], ["Ga", 0.3333, 0.1667, 0.3529], ["Ga", 0.5, 0.5, 0.3529], ["Ga", 0.6667, 0.8333, 0.3529], ["Ga", 0.5, 0.0, 0.3529], ["Ga", 0.6667, 0.3333, 0.3529], ["Ga", 0.8333, 0.6667, 0.3529], ["Ga", 0.8333, 0.1667, 0.3529], ["N", 0.1667, 0.6667, 0.3401], ["N", 0.3333, 1.0, 0.3401], ["N", 0.1667, 0.1667, 0.3401], ["N", 0.3333, 0.5, 0.3401], ["N", 0.5, 0.8333, 0.3401], ["N", 0.5, 0.3333, 0.3401], ["N", 0.6667, 0.6667, 0.3401], ["N", 0.8333, 1.0, 0.3401], ["N", 0.6667, 0.1667, 0.3401], ["N", 0.8333, 0.5, 0.3401], ["N", 0.0, 0.8333, 0.3401], ["N", 1.0, 0.3333, 0.3401], ["H", 0.3333, 1.0, 0.3198], ["H", 0.1667, 0.1667, 0.3198], ["H", 0.3333, 0.5, 0.3198], ["H", 0.5, 0.8333, 0.3198], ["H", 0.6667, 0.6667, 0.3198], ["H", 0.6667, 0.1667, 0.3198], ["H", 0.8333, 0.5, 0.3198], ["H", 0.0, 0.8333, 0.3198], ["H", 1.0, 0.3333, 0.3198], ["Ga", 0.0009, 0.4989, 0.007], ["Ga", 0.1665, 0.835, 0.0019], ["Ga", 0.9966, 0.9984, 0.0015], ["Ga", 0.164, 0.3395, 0.9979], ["Ga", 0.3397, 0.6727, 0.9957], ["Ga", 0.3332, 0.168, 0.0068], ["Ga", 0.4907, 0.4893, 0.9988], ["Ga", 0.6662, 0.8245, 0.9978], ["Ga", 0.4977, 0.0052, 0.9974], ["Ga", 0.6679, 0.3337, 0.9975], ["Ga", 0.8359, 0.6677, 0.0017], ["Ga", 0.8274, 0.1613, 0.9963], ["N", 0.1697, 0.6686, 0.0122], ["N", 0.3311, 0.9993, 0.0138], ["N", 0.1648, 0.1695, 0.0121], ["N", 0.3311, 0.5033, 0.012], ["N", 0.5027, 0.838, 0.0111], ["N", 0.5022, 0.3308, 0.0139], ["N", 0.6633, 0.6567, 0.0125], ["N", 0.8307, 0.9977, 0.0121], ["N", 0.6664, 0.1679, 0.0117], ["N", 0.8344, 0.501, 0.0133], ["N", 0.0003, 0.8346, 0.0149], ["N", 0.9934, 0.3282, 0.013], ["Ga", 0.1697, 0.6682, 0.0521], ["Ga", 0.3345, 0.9991, 0.0527], ["Ga", 0.1649, 0.1675, 0.0521], ["Ga", 0.3333, 0.5014, 0.0507], ["Ga", 0.5007, 0.8342, 0.0502], ["Ga", 0.5027, 0.3354, 0.0524], ["Ga", 0.6655, 0.6657, 0.0513], ["Ga", 0.8314, 0.9995, 0.051], ["Ga", 0.6669, 0.1667, 0.0505], ["Ga", 0.8314, 0.4997, 0.0524], ["Ga", 0.9997, 0.8335, 0.0529], ["Ga", 0.9983, 0.3298, 0.052], ["N", 0.0, 0.5, 0.0647], ["N", 0.1667, 0.8333, 0.0647], ["N", 0.0, 0.0, 0.0647], ["N", 0.1667, 0.3333, 0.0647], ["N", 0.3333, 0.6667, 0.0647], ["N", 0.3333, 0.1667, 0.0647], ["N", 0.5, 0.5, 0.0647], ["N", 0.6667, 0.8333, 0.0647], ["N", 0.5, 0.0, 0.0647], ["N", 0.6667, 0.3333, 0.0647], ["N", 0.8333, 0.6667, 0.0647], ["N", 0.8333, 0.1667, 0.0647], ["Ga", 0.0, 0.5, 0.1038], ["Ga", 0.1667, 0.8333, 0.1038], ["Ga", 0.0, 0.0, 0.1038], ["Ga", 0.1667, 0.3333, 0.1038], ["Ga", 0.3333, 0.6667, 0.1038], ["Ga", 0.3333, 0.1667, 0.1038], ["Ga", 0.5, 0.5, 0.1038], ["Ga", 0.6667, 0.8333, 0.1038], ["Ga", 0.5, 0.0, 0.1038], ["Ga", 0.6667, 0.3333, 0.1038], ["Ga", 0.8333, 0.6667, 0.1038], ["Ga", 0.8333, 0.1667, 0.1038], ["N", 0.1667, 0.6667, 0.1165], ["N", 0.3333, 1.0, 0.1165], ["N", 0.1667, 0.1667, 0.1165], ["N", 0.3333, 0.5, 0.1165], ["N", 0.5, 0.8333, 0.1165], ["N", 0.5, 0.3333, 0.1165], ["N", 0.6667, 0.6667, 0.1165], ["N", 0.8333, 1.0, 0.1165], ["N", 0.6667, 0.1667, 0.1165], ["N", 0.8333, 0.5, 0.1165], ["N", 0.0, 0.8333, 0.1165], ["N", 1.0, 0.3333, 0.1165], ["Ga", 0.1667, 0.6667, 0.1556], ["Ga", 0.3333, 1.0, 0.1556], ["Ga", 0.1667, 0.1667, 0.1556], ["Ga", 0.3333, 0.5, 0.1556], ["Ga", 0.5, 0.8333, 0.1556], ["Ga", 0.5, 0.3333, 0.1556], ["Ga", 0.6667, 0.6667, 0.1556], ["Ga", 0.8333, 1.0, 0.1556], ["Ga", 0.6667, 0.1667, 0.1556], ["Ga", 0.8333, 0.5, 0.1556], ["Ga", 0.0, 0.8333, 0.1556], ["Ga", 1.0, 0.3333, 0.1556], ["N", 0.0, 0.5, 0.1684], ["N", 0.1667, 0.8333, 0.1684], ["N", 0.0, 0.0, 0.1684], ["N", 0.1667, 0.3333, 0.1684], ["N", 0.3333, 0.6667, 0.1684], ["N", 0.3333, 0.1667, 0.1684], ["N", 0.5, 0.5, 0.1684], ["N", 0.6667, 0.8333, 0.1684], ["N", 0.5, 0.0, 0.1684], ["N", 0.6667, 0.3333, 0.1684], ["N", 0.8333, 0.6667, 0.1684], ["N", 0.8333, 0.1667, 0.1684], ["Ga", 0.0, 0.5, 0.2075], ["Ga", 0.1667, 0.8333, 0.2075], ["Ga", 0.0, 0.0, 0.2075], ["Ga", 0.1667, 0.3333, 0.2075], ["Ga", 0.3333, 0.6667, 0.2075], ["Ga", 0.3333, 0.1667, 0.2075], ["Ga", 0.5, 0.5, 0.2075], ["Ga", 0.6667, 0.8333, 0.2075], ["Ga", 0.5, 0.0, 0.2075], ["Ga", 0.6667, 0.3333, 0.2075], ["Ga", 0.8333, 0.6667, 0.2075], ["Ga", 0.8333, 0.1667, 0.2075], ["N", 0.1667, 0.6667, 0.2203], ["N", 0.3333, 1.0, 0.2203], ["N", 0.1667, 0.1667, 0.2203], ["N", 0.3333, 0.5, 0.2203], ["N", 0.5, 0.8333, 0.2203], ["N", 0.5, 0.3333, 0.2203], ["N", 0.6667, 0.6667, 0.2203], ["N", 0.8333, 1.0, 0.2203], ["N", 0.6667, 0.1667, 0.2203], ["N", 0.8333, 0.5, 0.2203], ["N", 0.0, 0.8333, 0.2203], ["N", 1.0, 0.3333, 0.2203], ["H", 0.3333, 1.0, 0.2407], ["H", 0.1667, 0.1667, 0.2407], ["H", 0.3333, 0.5, 0.2407], ["H", 0.5, 0.8333, 0.2407], ["H", 0.6667, 0.6667, 0.2407], ["H", 0.6667, 0.1667, 0.2407], ["H", 0.8333, 0.5, 0.2407], ["H", 0.0, 0.8333, 0.2407], ["H", 1.0, 0.3333, 0.2407], ["Sr", 0.6652, 0.583, 0.9421], ["Sr", 0.863, 0.0234, 0.7353], ["O", 0.0363, 0.4961, 0.6004], ["O", 0.0308, 0.0803, 0.5961], ["Sr", 0.3199, 0.4872, 0.9349], ["O", 0.6064, 0.3237, 0.597], ["O", 0.5271, 0.8268, 0.7046], ["O", 0.9022, 0.4019, 0.7435], ["Sr", 0.6487, 0.7833, 0.8778], ["Sr", 0.6461, 0.544, 0.7547], ["Sr", 0.6886, 0.2019, 0.8035], ["O", 0.9145, 0.2248, 0.8959], ["Sr", 0.69, 0.2229, 0.8685], ["B", 0.8724, 0.8264, 0.7704], ["Sr", 0.2836, 0.2459, 0.7265], ["O", 0.5435, 0.276, 0.8357], ["O", 0.0584, 0.7607, 0.6545], ["O", 0.8631, 0.1994, 0.7676], ["Sr", 0.3695, 0.1411, 0.6118], ["O", 0.5375, 0.0076, 0.6765], ["O", 0.2137, 0.4407, 0.7065], ["O", 0.6648, 0.7891, 0.9629], ["O", 0.2938, 0.0355, 0.7237], ["O", 0.0055, 0.5977, 0.7721], ["Sr", 0.2657, 0.9518, 0.6785], ["Sr", 0.462, 0.5953, 0.6887], ["O", 0.8115, 0.0871, 0.8252], ["O", 0.47, 0.0235, 0.9622], ["Sr", 0.9131, 0.8945, 0.83], ["O", 0.8935, 0.4474, 0.846], ["Sr", 0.4226, 0.6948, 0.8091], ["O", 0.1404, 0.1281, 0.8332], ["Sr", 0.3372, 0.1533, 0.8083], ["Sr", 0.8954, 0.6091, 0.8801], ["O", 0.328, 0.9874, 0.899], ["O", 0.2847, 0.2848, 0.7745], ["O", 0.7001, 0.8424, 0.5995], ["O", 0.8991, 0.9989, 0.8905], ["O", 0.5235, 0.5987, 0.9067], ["Sr", 0.8565, 0.3593, 0.9336], ["O", 0.2714, 0.2596, 0.9086], ["Sr", 0.4929, 0.0036, 0.7323], ["B", 0.4835, 0.8669, 0.6819], ["B", 0.8334, 0.2552, 0.746], ["O", 0.9616, 0.9677, 0.7754], ["O", 0.8208, 0.7281, 0.7899], ["O", 0.8245, 0.4394, 0.6727], ["Sr", 0.5649, 0.3525, 0.6761], ["O", 0.8921, 0.7074, 0.965], ["O", 0.3368, 0.6904, 0.9599], ["Sr", 0.5789, 0.6, 0.6137], ["Sr", 0.8087, 0.2188, 0.6781], ["O", 0.8423, 0.7873, 0.743], ["O", 0.3802, 0.7668, 0.6649], ["Sr", 0.6222, 0.9712, 0.6262], ["O", 0.8142, 0.6407, 0.5989], ["O", 0.8108, 0.2005, 0.6306], ["Sr", 0.2346, 0.7829, 0.9298], ["Sr", 0.4536, 0.1984, 0.9336], ["Sr", 0.0669, 0.6536, 0.8196], ["B", 0.68, 0.9742, 0.8303], ["Sr", 0.1172, 0.842, 0.7499], ["O", 0.636, 0.5914, 0.66], ["O", 0.4753, 0.5044, 0.7905], ["O", 0.377, 0.6443, 0.5971], ["O", 0.6661, 0.365, 0.9032], ["O", 0.2569, 0.6485, 0.8435], ["O", 0.0424, 0.1946, 0.7066], ["Sr", 0.0263, 0.1477, 0.9351], ["Sr", 0.1536, 0.0576, 0.8792], ["O", 0.1035, 0.702, 0.7135], ["O", 0.1278, 0.3385, 0.9632], ["O", 0.7467, 0.17, 0.7265], ["O", 0.5122, 0.4417, 0.7157], ["O", 0.3493, 0.8099, 0.7675], ["Sr", 0.6062, 0.9371, 0.9411], ["Sr", 0.0426, 0.281, 0.6197], ["O", 0.2619, 0.8954, 0.8022], ["O", 0.7601, 0.4244, 0.7768], ["O", 0.7109, 0.626, 0.8587], ["O", 0.138, 0.8509, 0.9652], ["B", 0.8358, 0.0804, 0.8926], ["O", 0.0681, 0.3387, 0.6684], ["Sr", 0.8697, 0.6618, 0.6866], ["O", 0.167, 0.8843, 0.5969], ["B", 0.1087, 0.3227, 0.6936], ["O", 0.0563, 0.5617, 0.9084], ["O", 0.817, 0.1445, 0.9601], ["O", 0.0014, 0.9607, 0.9645], ["B", 0.0077, 0.8392, 0.9641], ["O", 0.3371, 0.3369, 0.583], ["Sr", 0.0432, 0.2099, 0.7998], ["Sr", 0.1073, 0.5827, 0.6762], ["Sr", 0.4999, 0.4096, 0.8792], ["Sr", 0.1779, 0.5699, 0.7455], ["B", 0.3643, 0.9195, 0.7838], ["O", 0.4739, 0.0533, 0.7794], ["O", 0.061, 0.8127, 0.8534], ["O", 0.4606, 0.9791, 0.5984], ["O", 0.2444, 0.4722, 0.7846], ["B", 0.8886, 0.4781, 0.7652], ["Sr", 0.2434, 0.7391, 0.6167], ["Sr", 0.0878, 0.4453, 0.8712], ["Sr", 0.9662, 0.8567, 0.6194], ["B", 0.3358, 0.4212, 0.783], ["O", 0.6574, 0.8396, 0.8297], ["Sr", 0.6846, 0.5107, 0.8193], ["Sr", 0.3243, 0.8882, 0.856], ["O", 0.6883, 0.3712, 0.9625], ["Sr", 0.819, 0.4401, 0.6223], ["O", 0.5686, 0.9959, 0.8353], ["O", 0.3589, 0.1713, 0.6571], ["O", 0.6916, 0.0181, 0.8943], ["O", 0.4549, 0.432, 0.9644]]}, "definitions": "The barrier for holes is the channel's valence edge less the insulator's, and that for electrons is the insulator's conduction edge less the channel's. By our own rule, the glass's valence edge passes over one filled level for every 20 anions, which in oxides usually puts it 0.2 to 0.7 eV under the highest, and with nitrogen can put it further. Its conduction edge passes over up to as many empty levels that are spread over fewer than ten atoms.", "run_times": ["r²SCAN and HSE06 on the channel's crystal (4 atoms): 11 s on 16 vCPUs (Intel Xeon).", "melt, quench and vibrations of the glass with PET-MAD, 6 runs (105 atoms): 1,417 to 2,398 s each on 4 vCPUs (AMD EPYC).", "r²SCAN relaxation of the glass in the DFT code, 6 runs (105 atoms): 126 to 584 s each on 16 vCPUs (AMD EPYC, Intel Xeon).", "levels of the glass in the DFT code, once with HSE06 and twice with dielectric-dependent PBE0, 6 runs (105 atoms): 237 to 381 s each on 16 vCPUs (AMD EPYC, Intel Xeon).", "melt and quench of the insulator on the channel with PET-MAD, 10 runs (282 atoms): 996 to 1,590 s each on 16 vCPUs (AMD EPYC).", "r²SCAN relaxation of the stack in the DFT code, 10 runs (372 atoms): 498 to 1,105 s each on 16 vCPUs (AMD EPYC, Intel Xeon)."]}